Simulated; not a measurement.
{"formula": "ZnTe", "space_group": "F-43m", "property": "the optical frequencies, with the atoms that move in each", "method": {"name": "lattice dynamics at Γ, starting from the crystal as relaxed in r²SCAN0", "program": "our DFT code", "run_in": "r²SCAN0", "as_run": ["Our DFT code calculated the vibrations at Γ by perturbation theory in r²SCAN0, for the relaxed crystal."], "in_general": "The harmonic frequencies at the zone centre of the primitive cell are calculated in the ground state's own method and magnetic order, for a metal or an insulator. They leave out the longitudinal shift, anharmonicity and the rest of the zone, so they can't show that a crystal is stable. Against 15 or more crystals' measurements, r²SCAN's and HSE06's highest frequency was typically 2 or 3% off, more if soft. Our DFT code gives the force constants, or VASP the forces on displaced atoms, from which our own scripts take them. The scripts impose the crystal's symmetry and the acoustic sum rule, and find the modes."}, "notes": ["Our DFT code calculated the vibrations at Γ by perturbation theory in r²SCAN0, for the relaxed crystal."], "structure": {"cell": {"a": 6.109}, "sites": [["Zn", "4a", 0, 0, 0], ["Te", "4c", 0.25, 0.25, 0.25]], "relaxed_in": "r²SCAN0", "starting_structure": "a measured one from the Crystallography Open Database"}, "values": {"lowest_optical_vibration_at_Γ_in_cm⁻¹": 179, "highest_vibration_at_Γ_without_the_longitudinal_shift_in_cm⁻¹": 179}, "notes_on_the_results": {"notes": ["Optical vibrations at Γ in cm⁻¹: 179 (×3). Its kinetic energy is 66% Zn and 34% Te. In a polar crystal these are the transverse frequencies.", "Each element's frequency in cm⁻¹, if one of its atoms moved in every primitive cell, all in step, with the other atoms held, as a root mean square over sites and directions: Zn 145 and Te 104. The root mean square of all the frequencies at Γ, with the three acoustic ones as zero, is 126 cm⁻¹."]}, "run_times": {"this_calculation": ["Our DFT code, r²SCAN0 DFPT Γ-point phonons with their ground state (2 atoms, 7×7×7 k-mesh): 56 s on 16 vCPUs (Intel Xeon)."]}}